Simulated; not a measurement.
{"formula": "KMnF3", "space_group": "Pm-3m", "property": "surface energy and band edges", "of": {"face": "(2 1 0)", "terminations": ["MnF2, with KF at 0.94 Å beneath it as cut", "KF, with MnF2 at 0.94 Å beneath it as cut"]}, "method": {"name": "r²SCAN+U (U = 1.7 eV on Mn) on a slab, with HSE06 for the band edges that are marked so", "program": "dft", "known_error": "Magnets with a gap are untested, and on ten faces of other crystals ionisation energies were on average 0.8 eV too low in r²SCAN and 0.4 eV off in HSE06, and up to 1.7 and 1.1 too low. No slab in those tests had a U."}, "notes": ["The slab was started in the crystal's magnetic order, and no other was tried at the face.", "The band edges are the crystal's own, and leave out the face's states in the gap, which either side may hold.", "The moments are sizes, for each element's outermost atoms, however deep those lie. Each is within a sphere whose radius is about 0.4 of its atom's shortest bond, so a change in that bond at the face changes the value by that alone.", "The cut breaks 25.4 K–F (2.97 Å) and 7.6 Mn–F (2.10 Å) bonds per nm², for the two new faces together.", "The slab's two sides differ, so its energy and stress are their means, and any pair of numbers is in the order of the terminations.", "With a U, the d or f electrons at a face may have several states, and no other was sought.", "The slab is bare and stoichiometric. A learned potential (PET-OMat) chose its cut and starting positions, from which r²SCAN+U relaxed it, with its middle held. A reconstruction may have been missed.", "The remaining notes are on the crystal's structure and ground state.", "In our tests on five chlorides and bromides, the gap in r²SCAN with a U was up to 1.5 eV too narrow. We have tested no fluoride, whose gap may be several eV too narrow.", "r²SCAN+U can choose the wrong magnetic order, or give one to a crystal that really has none."], "structure": {"cell": {"a": 4.197}, "sites": [["K", "1a", 0, 0, 0], ["Mn", "1b", 0.5, 0.5, 0.5], ["F", "3c", 0, 0.5, 0.5]], "relaxed_in": "r²SCAN+U (U = 1.7 eV on Mn)", "starting_structure": "a measured one from the Crystallography Open Database", "slab": {"atoms": 90, "thickness_A": 16.9, "surface_cell": {"a": 8.39, "b": 10.28, "gamma": 114.1}}}, "values": {"mean_surface_energy_J_per_m2": 0.68, "ionisation_energy_eV": [5.03, 4.54], "electron_affinity_eV": [0.97, 0.47], "ionisation_energy_hse06_eV": [5.74, 5.27], "electron_affinity_hse06_eV": [0.64, 0.16], "filled_surface_states_above_valence_top_eV": 0.38, "empty_surface_states_below_conduction_bottom_eV": 1.38, "mean_tensile_surface_stress_averaged_over_directions_N_per_m": 0.5, "outer_atoms_move_out_from_slab_middle_A": [{"Mn": -0.14, "F": {"least": -0.26, "greatest": 0.21}}, {"F": -0.3, "K": -0.36}], "moment_within_spheres_of_topmost_atoms_μB": [{"Mn": 4.03}, {"Mn": 4.01}], "their_moment_within_spheres_in_the_crystal_μB": [{"Mn": 4.23}, {"Mn": 4.23}]}, "ground_state": {"method": "r²SCAN+U", "program": "dft", "energy_above_hull_meV_per_atom": 0, "magnetic_order": "antiferromagnetic"}, "notes_on_the_results": {"notes": ["Another cut of this face gives 0.63 J/m²."]}, "run_times": {"this_property": ["The learned potential PET-OMat, first guess at the structure, which DFT may not use (10 atoms): 7 s on 4 vCPUs (AMD EPYC).", "The learned potential PET-OMat, screening and relaxations of candidate slabs, 3 runs (at most 96 atoms): from 82 s (1 face) to 2.8 min (7 faces) on 16 vCPUs (AMD EPYC), summing to 5.7 min.", "r²SCAN+U single point, 12 runs (spin-polarised, cell with vacuum): from 18 s (40 atoms, 6 k-points) to 86 s (90 atoms, 9 k-points) on 16 vCPUs (AMD EPYC), summing to 8.5 min.", "r²SCAN+U single point, 6 runs (spin-polarised): from 9 s (10 atoms, 96 k-points) to 48 s (30 atoms, 16 k-points, cell with vacuum) on 4 vCPUs (AMD EPYC), summing to 2.5 min.", "r²SCAN+U relaxation in a fixed cell, 8 runs (spin-polarised, cell with vacuum): from 15 s (30 atoms, 9 k-points, 4 steps) to 1.7 min (90 atoms, 4 k-points, 7 steps) on 16 vCPUs (AMD EPYC), summing to 6.4 min.", "r²SCAN+U single point with band energies, 4 runs (spin-polarised, cell with vacuum): from 55 s (50 atoms, 16 k-points, bands at 17 k-points) to 4.2 min (90 atoms, 9 k-points, bands at 15 k-points) on 16 vCPUs (AMD EPYC), summing to 9.2 min.", "r²SCAN+U single point with band energies (10 atoms, 4×4×4 k-mesh, bands at 1 k-point, spin-polarised): 6 s on 4 vCPUs (AMD EPYC).", "HSE06 single point (10 atoms, 4×4×4 k-mesh, spin-polarised): 9 s on 16 vCPUs (AMD EPYC).", "HSE06 single point, 4 runs (spin-polarised, cell with vacuum): from 1.7 min (30 atoms, 9 k-points) to 3.2 min (60 atoms, 4 k-points) on 16 vCPUs (AMD EPYC), summing to 10 min.", "Together these used 11 vCPU-hours.", "These runs were for 4 cuts of its faces together."]}}